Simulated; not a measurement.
{"fragment": "Ni(CH2CHCH2)2", "formula": "NiC6H10", "covered_by": "CH3CH(CH2)CH3*, 2 in the cell, or 2.1 a nm²", "abbreviations": {"CH3CH(CH2)CH3": "isobutyl, C4H9"}, "face": "NiAl(110)", "about": "Part of a network of reactions for the thermal atomic layer deposition of NiAl on itself. The slab was cut from the crystal at rev-vdW-DF2's lattice (a = 2.881 Å), and is 6.2 Å thick, with its lowest 50% of atoms held and Al and Ni outermost. In rev-vdW-DF2 it had the lowest surface energy of 8 endings of 5 low-index faces that aren't polar, each in its smallest cell, at chemical potentials midway between those of the film's equilibria with its two neighbouring solids. In rev-vdW-DF2's tests of this slab with Cl, CO and an adatom, a finer k-mesh than the energies' moved an energy of adsorption by up to 0.02 eV (1.2%), a wider cell (where the site was the same) by 0.01 eV (1.1%), and more held layers by 0.04 eV (2.9%), where the percentages are of those energies' mean size.", "method": "Plane-wave PAW DFT in our DFT code. rev-vdW-DF2 made the structures and vibrations, from starts that learned potentials proposed, and r²SCAN+rVV10, optB88-vdW and RPBE are single points on those structures. optB88-vdW is close kin to rev-vdW-DF2, so their agreement shows little. RPBE has no dispersion, so it binds large fragments too weakly, to the slab and to each other. A star marks what is adsorbed. Energies are electronic, with no zero-point energy unless they say so. PET-MAD ran with D3 dispersion. The slab is Al32Ni32, with its lowest 32 atoms held, in a cell of 0.94 nm² by 25 Å, with a dipole correction. Its k-mesh is 2×2 shifted for structures and 3×3 for energies, which are extrapolated from a Gaussian smearing of 0.2 eV. Each energy had a search for lower electronic states. rev-vdW-DF2's also tested for a magnet, and the other methods have spin only where it found one. In a bond or a structure the slab's atoms are marked (s) and the layer's (l), and z is from the slab's highest atom under the layer alone. Atoms count as bonded within 1.22 times the sum of their covalent radii plus 0.1 Å, and hollows of different stacking aren't told apart. Wavenumbers are with the slab held still, so by the reduced mass the stretch of a bond to one of its atoms is too low, by up to about half where that atom is much the lighter. The layer is held still too, so the stretch of a heavy atom's bond to one of its light atoms can be several times too low. The layer's copies are spectators, and whatever the equation names is added to them. Every structure has that same count, which stay whole on the slab but are arranged anew, and its energy is taken against the layer alone, as its own search arranged it, which needn't be the lowest way. What is added can squeeze the spectators into the rest of a small cell, which can cost more than on a wide face at this coverage. Only a metal atom that is added, bare or in a complex, may bond to spectators, and not if one of its ligands is their like. Any other bond to one counts as another species, and so as another step. Whether such a layer would form, or last at a process's temperature, isn't tested here.", "the_layer_alone_in_rev-vdW-DF2": {"copies_by_their_bonds": {"C to 1 Al": 2}}, "known_errors": ["Against 9 binding energies of H, O and small molecules on Ru, Rh and Ir, derived from measurements, the mean absolute error was 0.33 eV (29% of the mean size) in rev-vdW-DF2, 0.49 (43%) in r²SCAN+rVV10, 0.33 (29%) in optB88-vdW and 0.29 (25%) in RPBE. In rev-vdW-DF2, all of them were too strong. RPBE's error is mostly that of NH₃ and two alkanes, which it binds too weakly or not at all. In rev-vdW-DF2, 7 differences between them of over 0.2 eV (0.61 on average) were 25% off, and 100% had the right sign. So rev-vdW-DF2 missed our pass mark (0.2 eV and 25%, with differences under 50% off and 85% right in sign). Trends between faces are barely tested. No measured case had a halogen, a precursor or a large ligand, or was on Mo or a compound.", "In all 26 whole reactions that were checked against tabulated enthalpies (of metal halides, carbonyls and RuO₄), all four methods put the way from the gaseous precursor to the film too far uphill, by a mean 1.6 to 1.9 eV a molecule (47% to 57% of the mean size). Their spread doesn't show this error, and how it's shared among the steps is unknown.", "That check is of clean faces. Among spectators only two values were checked, water's binding among O on Ru and CO's barrier to burning among O on Rh (with 0.44 of a layer, against the measured 0.5), and the mean absolute error was 0.18 eV (20% of the mean size) in rev-vdW-DF2, 0.33 (37%) in r²SCAN+rVV10, 0.18 (21%) in optB88-vdW and 0.27 (30%) in RPBE. These are too few for a pass.", "A lower arrangement may exist. A fragment that is no step's reactant has seldom had such a start.", "Of 161 random states and tops on covered faces, a search twice as long from another seed found one lower by over 0.1 eV for 29 (18%), by 1.12 eV at most, and only a higher one for 25. It found one for 1 of the 2 that had none.", "In 14 random cases with no spin in the narrower cells, VASP's r²SCAN+rVV10 gave the saddles' heights over their two ends within 0.008 eV of this program's on average (1.0% of their mean size), and 0.04 eV at worst."], "search": "The learned potential PET-MAD relaxed 56 starts, and then 48 changes to the lowest. The starts brought the free molecule down onto the layer or into a hole in it, or took its poses from the clean face, so a lower form may lie behind a barrier. Another learned potential relaxed the lowest again. DFT relaxed 6 of the proposed structures.", "reaction": "Ni(CH2CHCH2)2(g) → Ni(CH2CHCH2)2*", "its_energy_eV": {"covered": {"rev-vdW-DF2": -0.91, "r²SCAN+rVV10": -1.31, "signs": "differ, but only by RPBE's"}, "clean": {"rev-vdW-DF2": -0.97, "r²SCAN+rVV10": -1.1, "optB88-vdW": -0.99, "RPBE": 0.56}}, "rise_from_the_clean_face_eV": {"rev-vdW-DF2": 0.05, "r²SCAN+rVV10": -0.21, "signs": "differ"}, "entrance": "PET-MAD pressed the molecule through the layer onto the slab and lifted it off in several ways, and DFT relaxed only the highest point of the lowest one or two, with the height of its centre held and springs that keep its bonds from stretching far, which can raise it. A point whose layer then moved by over 0.8 Å is passed over, so the easiest way in may be lower. It lay 7.0 Å from the slab, and at -0.12 eV against the free molecule in rev-vdW-DF2. So no clear barrier over the gas was seen, but the potential may hide one further in. The layer moved by up to 0.6 Å in that relaxation, so a point further in may lie higher.", "in_rev-vdW-DF2": {"bonded": "Ni to 2 Al and 2 Ni; C to 1 Al and 1 Ni; C to 1 Al", "bonded_on_the_clean_face": "Ni to 2 Al and 2 Ni; C to 1 Al (×2)", "bonds_to_the_slab_Å": {"Ni1–Ni(s)": [2.5, 2.53], "Ni1–Al(s)": [2.52, 2.53], "C7–Ni(s)": [2.13], "C7–Al(s)": [2.27], "C10–Al(s)": [2.42]}, "own_bonds_Å": {"Ni1–C2": 2.06, "Ni1–C5": 2.13, "C2–C5": 1.41, "C5–C7": 1.49, "Ni1–C10": 2.21, "Ni1–C13": 2.0, "C10–C13": 1.44, "Ni1–C15": 2.16, "C13–C15": 1.4}, "bader_charge_e": -1.18, "bader_charges_e": {"Ni1": -0.06, "C2": -0.12, "C5": -0.09, "C7": -0.46, "C10": -0.36, "C13": -0.09, "C15": -0.14}, "work_function_eV": {"the_layer_alone": 4.45, "with_it": 3.66}, "wavenumbers_cm-1": "92 105 113 130 144 155 189 216 236 269 297 307 355 402 438 472 516 622 669 708 718 810 855 868 884 912 943 964 1006 1009 1077 1186 1187 1208 1224 1322 1359 1384 1423 1467 1483 2755 2805 2908 3022 3027 3033 3040 3080 3116 3124", "to_the_nearest_spectators_Å": ["H3–H(l) 1.97", "H11–H(l) 2.03"]}, "run_times": ["a search for a fragment's layers with the learned potential PET-MAD (168 atoms): 4,151 s on 16 vCPUs (AMD EPYC).", "anneals by molecular dynamics, and relaxations with a learned potential, and not DFT (90 atoms): 114 s on one shared H100.", "relaxations with a learned potential, and not DFT, 2 runs (90 to 107 atoms): 2 s each on one shared H100.", "rev-vdW-DF2 relaxation of a slab in our DFT code, 11 runs (90 to 107 atoms): 91 to 262 s each on 16 vCPUs (AMD EPYC, Intel Xeon).", "rev-vdW-DF2 single point on a slab in our DFT code, with a search for lower electronic states, 7 runs (90 to 107 atoms): 18 to 568 s each on 16 vCPUs (AMD EPYC, Intel Xeon).", "a search for a fragment's poses with the learned potential PET-MAD (81 atoms): 449 s on 16 vCPUs (AMD EPYC).", "a search for a fragment's poses among spectators with the learned potential PET-MAD (107 atoms): 1,589 s on 16 vCPUs (Intel Xeon).", "r²SCAN+rVV10 single point on a slab in our DFT code, with a search for lower electronic states, 4 runs (90 to 107 atoms): 124 to 496 s each on 16 vCPUs (AMD EPYC, Intel Xeon).", "optB88-vdW single point on a slab in our DFT code, with a search for lower electronic states, 4 runs (90 to 107 atoms): 32 to 132 s each on 16 vCPUs (AMD EPYC, Intel Xeon).", "RPBE single point on a slab in our DFT code, with a search for lower electronic states, 4 runs (90 to 107 atoms): 25 to 66 s each on 16 vCPUs (AMD EPYC, Intel Xeon).", "rev-vdW-DF2 force constants of an adsorbate by finite differences in our DFT code, 3 runs (107 atoms): 345 to 1,253 s each on 16 vCPUs (AMD EPYC, Intel Xeon).", "rev-vdW-DF2 relaxation with a molecule's height held in our DFT code, with the learned potential PET-MAD choosing the steps, 2 runs (107 atoms): 534 to 1,274 s each on 16 vCPUs (Intel Xeon)."]}